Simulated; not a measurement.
{"formula": "Tl3Bi2CrSe6", "space_group": "C2/m", "property": "orbital make-up of the electronic states", "method": {"name": "r²SCAN+rVV10, with Löwdin's projections of the states", "program": "our DFT code", "known_error": "In our tests on 61 crystals, our DFT code and VASP agreed within 0.05 eV on a centre and 1 point on a share nine times in ten, but another choice of orbitals often changes a share by 10 to 60% of itself, and typically moves a centre by 0.1 eV, or by 0.3 for an early metal's d and 0.7 for a metal's p."}, "notes": ["Our DFT code projects the states on free atoms' orbitals, made orthogonal by Löwdin's method, and our own script averages over energy, so counts and shares are approximate.", "A shell's centre is the mean energy of the middle 80% of its filled states, over all its element's atoms, and its marks are the means around their 10% and 90% points. Its count includes its share of the bonds, so a formally empty shell has one too.", "Energies are from the valence-band top, and states are counted down to −17 eV. A shell may have gaps between its marks, so its centre is a mean and needn't be a level. Weight in a distant band can pull a mark far out, and the centre too.", "The shares of the highest filled and the lowest empty state are means over any states that are degenerate with them. Those within 0.3 eV can differ, since a flatter band nearby can outweigh that state.", "The rest of the states lies in shells that aren't named, such as most elements' outer s, or in no orbital, as between the atoms. Most metals' empty p shells aren't projected on, so their neighbours' counts and shares take in part of that weight.", "These states are calculated without spin–orbit coupling, which would split Bi 6p, Se 4p and Tl 6p.", "The remaining notes are on the crystal's structure and ground state.", "Without spin–orbit coupling, the gap in r²SCAN+rVV10 of a compound of Pb, Bi or Po can be far wider than the real one, as it is in PbTe and Bi₂Te₃.", "With spin–orbit coupling a gap in r²SCAN+rVV10 is usually too narrow, so it needn't be nearer the real one than the gap without.", "r²SCAN+rVV10 can choose the wrong magnetic order, or give one to a crystal that really has none."], "caution": "The crystal's structure or ground state is in some doubt; see the notes after the results.", "values": {"filled_shells": {"Tl 6s": {"electrons_per_atom": 1.9, "centre_eV": -5.06, "lower_mark_eV": -6.5, "upper_mark_eV": -1.3}, "Tl 6p": {"electrons_per_atom": 1.0, "centre_eV": null, "lower_mark_eV": null, "upper_mark_eV": -1.3}, "Bi 6s": {"electrons_per_atom": 2.0, "centre_eV": -10.56, "lower_mark_eV": -14.0, "upper_mark_eV": -3.8}, "Bi 6p": {"electrons_per_atom": 2.3, "centre_eV": null, "lower_mark_eV": null, "upper_mark_eV": -2.0}, "Cr 3d": {"electrons_per_atom": 4.7, "centre_eV": -2.4, "lower_mark_eV": -4.3, "upper_mark_eV": -1.2}, "Se 4p": {"electrons_per_atom": 4.6, "centre_eV": -2.73, "lower_mark_eV": -5.3, "upper_mark_eV": -1.0}}, "shares_within_0.3_eV_of_the_valence_band_top_percent": {"Se 4p": 65, "Tl 6s": 13, "Cr 3d": 10, "Bi 6s": 4, "Tl 6p": 3, "Bi 6p": 3, "the rest": 3}, "shares_within_0.3_eV_of_the_conduction_band_bottom_percent": {"Cr 3d": 41, "Tl 6p": 20, "Se 4p": 20, "Bi 6p": 7, "Tl 6s": 2, "the rest": 11}, "shares_of_the_highest_filled_state_percent": {"Se 4p": 71, "Tl 6s": 17, "Bi 6p": 9, "the rest": 4}, "shares_of_the_lowest_empty_state_percent": {"Cr 3d": 47, "Tl 6p": 23, "Se 4p": 15, "Bi 6p": 4, "the rest": 10}, "other_spins_edge_below_the_valence_band_top_eV": 0.03, "other_spins_edge_above_the_conduction_band_bottom_eV": 0.38, "top_and_bottom_have_opposite_spins": false}, "structure": {"cell": {"a": 7.112, "b": 12.224, "c": 7.895, "beta": 107.1}, "sites": [["Tl", "2a", 0, 0, 0], ["Tl", "4g", 0, 0.3225, 0], ["Bi", "4h", 0, 0.166, 0.5], ["Cr", "2d", 0, 0.5, 0.5], ["Se", "4i", 0.2728, 0, 0.711], ["Se", "8j", 0.2141, 0.3511, 0.7]], "relaxed_in": "r²SCAN+rVV10", "starting_structure": "a calculated one from the Alexandria database"}, "ground_state": {"method": "r²SCAN+rVV10", "program": "our DFT code", "energy_above_hull_meV_per_atom": 27, "magnetic_order": "ferromagnetic", "kind_of_order_is_decided_in_this_method": false}, "notes_on_the_results": {"notes": ["Part of Tl 6p lies far down, among the s bands, which pull its lower mark down to −13.4 eV, and can pull its centre too, which comes out at −4.96 eV, so neither is given as a value.", "Part of Bi 6p lies far down, among the s bands, which pull its lower mark down to −11.1 eV, and can pull its centre too, which comes out at −4.25 eV, so neither is given as a value.", "The remaining notes are on the crystal's structure and ground state.", "The magnetic order is undecided, since the lowest states are too close to rank with confidence.", "The gap depends on the order: in r²SCAN+rVV10 and on the same k-points, another state, with opposed spins and no net moment, has a gap that is 0.22 eV wider."]}, "run_times": {"this_property": ["Our DFT code, r²SCAN+rVV10 single point with density of states (12 atoms, 100 k-points, 800-point k-mesh for the density of states, spin-polarised): 2.6 min on 16 vCPUs (Intel Xeon)."]}}